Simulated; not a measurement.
{"formula": "V9O22", "space_group": "P2_1", "property": "orbital make-up of the electronic states", "method": {"name": "r²SCAN+U (U = 1 eV on V), with Löwdin's projections of the states", "program": "our DFT code", "known_error": "In our tests on eleven compounds of Cr to Ni, VASP's U, which acts on other orbitals than our DFT code's, gave the d states 1 to 9 points more of the valence edge, in one made the lowest empty state another band's, and moved the d states' centre up by up to 0.4 eV and the anion's p down by up to 0.6 in the five where those were compared, while another choice of orbitals often changes a share by 10 to 60% of itself."}, "notes": ["Our DFT code projects the states on free atoms' orbitals, made orthogonal by Löwdin's method, and our own script averages over energy, so counts and shares are approximate.", "A shell's centre is the mean energy of the middle 80% of its filled states, over all its element's atoms, and its marks are the means around their 10% and 90% points. Its count includes its share of the bonds, so a formally empty shell has one too.", "What a shell has below the lowest energy that is counted, as in the 2s bands of N, O and F, is left out, so its count can be short.", "Energies are from the valence-band top, and states are counted down to −12 eV. A shell may have gaps between its marks, so its centre is a mean and needn't be a level. Weight in a distant band can pull a mark far out, and the centre too.", "The U lowers the filled states of the shell that it acts on and raises the empty ones, so these figures depend on its size.", "The shares of the highest filled and the lowest empty state are means over any states that are degenerate with them. Those within 0.3 eV can differ, since a flatter band nearby can outweigh that state.", "The rest of the states lies in shells that aren't named, such as most elements' outer s, or in no orbital, as between the atoms. Most metals' empty p shells aren't projected on, so their neighbours' counts and shares take in part of that weight.", "The remaining notes are on the crystal's structure and ground state.", "r²SCAN+U can choose the wrong magnetic order, or give one to a crystal that really has none.", "A U can give moments to a compound with one d electron that really has none, as it does the metal SrVO₃, and VO₂, whose ions really pair."], "caution": "The crystal's structure or ground state is in some doubt; see the notes after the results.", "structure": {"cell": {"a": 5.501, "b": 9.693, "c": 14.1, "beta": 91.37}, "sites": [["V", "2a", -0.0168, 0, 0.2468], ["V", "2a", 0.2224, 0.7123, 0.6023], ["V", "2a", 0.1756, 0.7358, 0.1087], ["V", "2a", 0.3381, 0.2276, 0.7513], ["V", "2a", 0.2356, 0.402, 0.0403], ["V", "2a", 0.2462, 0.0196, 0.4633], ["V", "2a", 0.1997, 0.6778, 0.3888], ["V", "2a", 0.314, 0.7037, 0.8965], ["V", "2a", 0.4993, 0.9283, 0.7411], ["O", "2a", -0.0241, 0.7617, 0.3314], ["O", "2a", 0.0491, 0.1562, 0.8437], ["O", "2a", 0.0096, 0.7902, 0.6512], ["O", "2a", 0.0236, 0.6123, 0.4964], ["O", "2a", 0.0369, 0.6305, 0.831], ["O", "2a", 0.0277, 0.8134, 0.9964], ["O", "2a", 0.2334, 0.5563, 0.6611], ["O", "2a", 0.1891, 0.8822, 0.1703], ["O", "2a", 0.229, 0.0261, 0.3441], ["O", "2a", 0.2461, 0.5778, 0.0044], ["O", "2a", 0.2713, 0.3849, 0.7966], ["O", "2a", 0.2497, 0.843, 0.4918], ["O", "2a", 0.2453, 0.4039, 0.1583], ["O", "2a", 0.2945, 0.0405, 0.6971], ["O", "2a", 0.2398, 0.5357, 0.3262], ["O", "2a", 0.303, 0.8588, 0.8301], ["O", "2a", 0.5048, 0.6029, 0.5006], ["O", "2a", 0.5152, 0.8105, 0.9926], ["O", "2a", 0.496, 0.7979, 0.6635], ["O", "2a", 0.5303, 0.2659, 0.6606], ["O", "2a", 0.4594, 0.6566, 0.1664], ["O", "2a", 0.4771, 0.1211, 0.1503]], "relaxed_in": "r²SCAN+U (U = 1 eV on V)", "starting_structure": "a calculated one from the Materials Project"}, "values": {"filled_shells": {"V 3d": {"electrons_per_atom": 2.9, "centre_eV": -4.64, "lower_mark_eV": -6.1, "upper_mark_eV": -2.4}, "O 2p": {"electrons_per_atom": 4.7, "centre_eV": -3.82, "lower_mark_eV": -5.9, "upper_mark_eV": -1.9}}, "shares_within_0.3_eV_of_the_valence_band_top_percent": {"V 3d": 80, "O 2p": 19, "the rest": 2}, "shares_within_0.3_eV_of_the_conduction_band_bottom_percent": {"V 3d": 85, "O 2p": 13, "the rest": 2}, "shares_of_the_highest_filled_state_percent": {"V 3d": 79, "O 2p": 19, "the rest": 2}, "shares_of_the_lowest_empty_state_percent": {"V 3d": 86, "O 2p": 12, "the rest": 2}, "other_spins_edge_below_the_valence_band_top_eV": 1.42, "other_spins_edge_above_the_conduction_band_bottom_eV": 0.05, "top_and_bottom_have_opposite_spins": false}, "ground_state": {"method": "r²SCAN+U", "program": "our DFT code", "energy_above_hull_meV_per_atom": 80, "magnetic_order": "ferromagnetic", "kind_of_order_is_decided_in_this_method": false}, "notes_on_the_results": {"notes": ["The remaining notes are on the crystal's structure and ground state.", "The crystal's relaxation moved far from the starting structure.", "Started from a learned potential's guess instead, DFT relaxes the crystal into another form, with space group P2_1/c and 15.01 Å³ per atom, which is 32 meV per atom lower, and which the energy above the hull doesn't count.", "The magnetic order is undecided, since the lowest states are too close to rank with confidence.", "The electrons with a U may settle in several states, and this is the lowest that a search found in this cell."]}, "run_times": {"this_property": ["Our DFT code, r²SCAN+U single point with density of states (62 atoms, 54 k-points, 240-point k-mesh for the density of states, spin-polarised): 15 min on 16 vCPUs (AMD EPYC)."]}}